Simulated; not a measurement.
{"formula": "ZnNpF6", "space_group": "Fm-3m", "property": "band gap", "method": {"name": "HSE06, without phonons or spin–orbit coupling", "program": "dft", "known_error": "We have no test on such magnets, and in our tests on four magnetic dioxides of actinides HSE06 missed the measured gap by 0.3 eV on average."}, "notes": ["The least direct gap is taken within one spin.", "Spin–orbit coupling, which is left out, splits a partly filled f shell, and may change this gap markedly.", "The remaining notes are on the crystal's structure and ground state.", "A partly filled 5f shell has several states in r²SCAN, and a calculation can end in one that is up to 0.1 eV per atom above the lowest, with another gap and another ranking of the magnetic orders.", "The ground state's moments on neptunium are the spins alone, without the orbital moments that spin–orbit coupling brings. The real moments on neptunium, and their order, may be quite different, or they may vanish.", "r²SCAN puts the filled 5f levels of neptunium too high and the empty ones too low, so the real gap may be much wider than r²SCAN's, as it was by 1.5 to 2 eV in our tests of three dioxides.", "r²SCAN can choose the wrong magnetic order, or give one to a crystal that really has none."], "caution": "Some of these results are doubtful; see the notes after them.", "values": {"band_gap_eV": 4.22, "gap_type": "indirect, but nearly direct", "valence_top_at": "L", "conduction_bottom_at": "Γ", "least_direct_gap_eV": 4.24, "least_direct_gap_at": "L", "band_gap_with_spin_orbit_eV": null}, "structure": {"cell": {"a": 8.368}, "sites": [["Zn", "4a", 0, 0, 0], ["Np", "4b", 0.5, 0.5, 0.5], ["F", "24e", 0.2407, 0, 0]], "relaxed_in": "r²SCAN", "starting_structure": "a calculated one from the Alexandria database"}, "ground_state": {"method": "r²SCAN", "program": "dft", "energy_above_hull_meV_per_atom": 45, "band_gap_eV": 2.05, "band_gap_with_spin_orbit_eV": 1.88, "magnetic_order": "ferromagnetic", "kind_of_order_is_decided_in_this_method": false}, "notes_on_the_results": {"notes": ["Both edges belong to the majority spin.", "HSE06's state is the lower of two that were found with the d or f orbitals filled differently, by 192 meV per atom.", "HSE06 with spin–orbit coupling isn't set up here for magnets. The change that the coupling makes in r²SCAN would leave a gap of 4.05 eV, but what it does to this partly filled shell there needn't hold in HSE06.", "The remaining notes are on the crystal's structure and ground state.", "The magnetic order is undecided, since the lowest states are too close to rank with confidence."]}, "run_times": {"this_property": ["HSE06 single point, 2 runs (8 atoms, 4×4×4 k-mesh, spin-polarised): 14 to 19 s each on 16 vCPUs.", "PBEsol+U single point, 3 runs (8 atoms, 16 k-points, spin-polarised): 4 s each on 4 vCPUs (AMD EPYC), summing to 12 s.", "PBEsol+U search for the lowest filling of the orbitals (8 atoms, 16 k-points, spin-polarised, light settings): 17 s on 4 vCPUs (AMD EPYC).", "Together these used 11 vCPU-minutes."]}}